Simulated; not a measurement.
{"formula": "PdCu3N", "space_group": "Pm-3m", "property": "Seebeck coefficient against doping and temperature", "of": {"carriers": "electrons"}, "method": {"name": "Boltzmann equation at a constant relaxation time, on r²SCAN's bands with spin–orbit coupling", "program": "The DFT code and BoltzTraP2 26.3.1", "known_error": "In our tests on six undoped semimetals at 300 K, it had the wrong sign in four, and missed the measured coefficients by 9 to 177 μV/K. In later tests with the DFT code on ScAs and WSi₂, whose bands overlap by over 1 eV, it had the right signs, and missed their small coefficients by up to 7 μV/K. Our only test on a doped crystal whose bands overlap by over 0.1 eV in r²SCAN was Cu₃SbSe₄, which is really a semiconductor, and there it missed measured coefficients by up to 340 μV/K."}, "notes": ["BoltzTraP2 interpolated the bands from 371 k-points that symmetry leaves distinct, and misses further points near the edges by about 1 meV.", "Each mass is that of one parabolic band with as many electrons and the same conductivity or Seebeck coefficient. Those are of the electrons alone, and count the undoped crystal's own among them.", "While one sign of carrier conducts, the coefficient depends on how the relaxation time changes with energy, and not on its length. The second set of values has scattering in proportion to the density of states, which in doped crystals missed measurements by more, nearly always falling short, and sometimes had the wrong sign. Among undoped semimetals it had the measured sign in CoSi, NbP, NbAs, TaAs and ScAs, but on r²SCAN's bands not in Fe₂VAl.", "Doping only moves the Fermi level in the static crystal's bands, which is crude at 10²¹ per cm³. Phonon drag and polarons are left out, and whether the crystal can be so doped or so heated isn't calculated."], "caution": "Some of these results are doubtful; see the notes after them.", "structure": {"cell": {"a": 3.843}, "sites": [["Pd", "1a", 0, 0, 0], ["Cu", "3c", 0, 0.5, 0.5], ["N", "1b", 0.5, 0.5, 0.5]], "relaxed_in": "r²SCAN", "starting_structure": "a calculated one from the Open Quantum Materials Database"}, "values": {"net_doping_per_cm3": [1e+18, 1e+19, 1e+20, 1e+21], "seebeck_coefficient_microvolt_per_K": {"300 K": [22, 21, 2, -61], "600 K": [2, 1, -15, -88], "900 K": [-20, -22, -32, -93]}, "seebeck_coefficient_with_scattering_by_density_of_states_microvolt_per_K": {"300 K": [17, 17, 14, -15], "600 K": [11, 11, 8, -29], "900 K": [1, 1, -2, -32]}, "conductivity_over_relaxation_time_1e18_per_ohm_m_s": {"300 K": [29, 28, 27, 67], "600 K": [38, 38, 38, 67], "900 K": [50, 50, 51, 72]}, "undoped_seebeck_coefficient_microvolt_per_K": {"300 K": 23, "600 K": 2, "900 K": -20}, "undoped_seebeck_coefficient_with_scattering_by_density_of_states_microvolt_per_K": {"300 K": 17, "600 K": 11, "900 K": 1}, "undoped_conductivity_over_relaxation_time_1e18_per_ohm_m_s": {"300 K": 29, "600 K": 38, "900 K": 50}, "undoped_carriers_of_each_sign_per_cm3": {"300 K": 1.1e+20, "600 K": 2.1e+20, "900 K": 3.6e+20}, "fermi_level_above_the_conduction_band_bottom_eV": {"300 K": [0.07, 0.07, 0.09, 0.23], "600 K": [0.07, 0.07, 0.09, 0.21], "900 K": [0.07, 0.07, 0.08, 0.2]}, "conductivity_mass_in_electron_masses": {"300 K": [0.31, 0.31, 0.33, 0.42], "600 K": [0.38, 0.38, 0.39, 0.45], "900 K": [0.44, 0.44, 0.44, 0.48]}, "seebeck_mass_in_electron_masses": {"300 K": [1.2, 1.2, 1.3, 2.1], "600 K": [1.6, 1.6, 1.7, 2.0], "900 K": [1.8, 1.8, 1.8, 1.9]}, "highest_power_factor_over_relaxation_time_1e10_W_per_m_K2_s": {"300 K": 25, "600 K": 52, "900 K": 62}, "doping_at_that_power_factor_per_cm3": {"300 K": 1e+21, "600 K": 1e+21, "900 K": 1e+21}, "seebeck_coefficient_at_that_power_factor_microvolt_per_K": {"300 K": -61, "600 K": -88, "900 K": -93}, "overlap_of_these_bands_eV": 0.15}, "ground_state": {"method": "r²SCAN", "program": "dft", "energy_above_hull_meV_per_atom": 131, "magnetic_order": "none"}, "notes_on_the_results": {"notes": ["The undoped crystal's own electrons and holes change the coefficient by 10 μV/K or more up to 10²⁰ per cm³ at 300 K, up to 10²¹ at 600 K and up to 10²¹ at 900 K, and the second set's often at heavier doping and lower temperature too. Those values, of which some even have their sign reversed, hang on the overlap, and on giving electrons and holes the same relaxation time. r²SCAN can close a real gap. HSE06 gives these bands no gap.", "The bands have an overlap of 0.15 eV, against an overlap of 0.19 eV without spin–orbit coupling. A narrow gap or an overlap can change much with the method, and these results with it.", "Within 0.3 eV of their bottom, the conduction bands have minima at a point near k = (0.5, 0.5, 0.29) (6 valleys), at Γ (one valley, 0.04 eV higher) and at R (one valley, shared by 2 bands, 0.28 eV higher). Here k is in the reciprocal axes of the conventional cell. Valleys with a barrier of under 15 meV between them count as one.", "If the real crystal has a gap, even HSE06 may leave it too narrow or closed, since the structure was relaxed without one, which can move the bonds that set it.", "The undoped values hang on the overlap, and the coefficient above all on the assumption that electrons and holes have the same relaxation time. At 900 K the two sets disagree even in its sign, so the bands alone don't settle it.", "The highest power factor is sought among the dopings of 10¹⁷ to 10²¹ per cm³ that give the coefficient the carriers' own sign, and leave the Fermi level within 0.5 eV of the overlap. At 300, 600 and 900 K it is still rising at one of those limits. At 300, 600 and 900 K its coefficient is under 100 μV/K in size, so the carriers' own conduction of heat would leave a poor thermoelectric.", "The remaining notes are on the crystal's structure and ground state.", "The ground state's bands, in r²SCAN, touch or overlap only slightly, and that functional can close a real gap."]}, "run_times": {"this_property": ["r²SCAN+SOC single point with band energies (5 atoms, 11×11×11 k-mesh, bands at 40 k-points): 9 s on 4 vCPUs (AMD EPYC).", "r²SCAN+SOC single point with band energies, 3 runs (5 atoms, 11×11×11 k-mesh): from 9 s (bands at 96 k-points) to 10 s (bands at 149 k-points) on 16 vCPUs (AMD EPYC), summing to 29 s.", "BoltzTraP2, band interpolation and Boltzmann transport (5 atoms, 6 bands, 371 irreducible k-points): 20 s on 4 vCPUs (Intel Xeon).", "BoltzTraP2, band interpolation and search for valleys (5 atoms, 6 bands, 371 irreducible k-points): 19 s on 4 vCPUs (Intel Xeon).", "Together these used 11 vCPU-minutes."]}}